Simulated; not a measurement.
{"material": "amorphous SiO₂/largely crystalline HfO₂ with an oxide layer of 75% Pa and 25% Ga", "family": "dipole layers between amorphous silica and largely crystalline hafnia", "design": {"dopant": "Pa", "codopant": "Ga", "share": 25}, "added_cations_1e14_per_cm2": {"Ga": 1.81, "Pa": 5.44}, "method": "Learned potentials made this structure. NEP89 quenched the two films, and PET-MAD relaxed them, and then, with every mass set to 25 u, melted the middle of the stack at 5000 K, held it at 3200 K for 4.5 ps, cooled it to 1400 K in 9 ps and then to 100 K, and relaxed it. r²SCAN at 500 eV (PAW, Γ point, dipole correction) then relaxed it for up to 12 steps, towards 0.12 eV/Å. Atoms tagged 0 stayed where the potentials put them, and those tagged 2 moved as one body. The undoped stacks' and crystalline oxides' values were calculated beforehand in the DFT code, with the same PAW files. A threshold shift is the vacuum step of a blank, which is the same stack with a layer of HfO₂, less this stack's.", "check_against_measurements": "This method missed its check: for six elements, differences between mean shifts were 0.32 V off, where 0.25 was allowed and predicting no change gives 0.44. That supports a large change's direction, and not its size. The other quantities are unchecked. No measured shift was compared for Ga. No measured shift was compared for Pa.", "limits": "There is no silicon channel, gate metal or fixed charge, and the layer was put at the interface by hand. The potentials have no explicit long-range electrostatics. PET-MAD's energies favour large dipoles more than r²SCAN's do, so it probably exaggerates differences between layers. The slab's free faces can set its gap. The melt's height is fixed by an assumed volume for each oxide, which the added thickness mostly repeats.", "note": "This is one small glass. Its step scatters from glass to glass by 0.6 to 1.2 V, depending on the layer, so only the mean of many is a prediction. A state's shares are as the DFT code divides it among the atoms, and another division would give other shares.", "zero_of_the_shifts": "The blank only adds HfO₂ to HfO₂, which should shift nothing, yet its vacuum step lies 0.26 ± 0.05 V from that of the stack with no layer, for an unknown cause. So the zero of these shifts is unsure by about that much, and those from the blank were mostly more negative than the measured ones. This layer's mean shift is negative from the blank and positive from the stack with no layer, so the calculation doesn't show which way it moves a threshold.", "threshold_shift_of_all_cells_V": {"mean": -0.136, "standard_error": 0.065, "cells": 128, "mean_from_the_stack_with_no_layer": 0.129}, "r2SCAN": {"vacuum_step_hafnia_less_silica_eV": -1.237, "slab_gap_eV": 2.801, "highest_filled_state_shares": {"Si": 0.0, "O": 0.75, "Hf": 0.01, "Ga": 0.01, "Pa": 0.23}, "lowest_empty_state_shares": {"Si": 0.0, "O": 0.11, "Hf": 0.0, "Ga": 0.0, "Pa": 0.88}, "threshold_shift_V": -0.784, "largest_force_left_eV_per_angstrom": 0.101, "dopants": {"Ga": {"effective_coordination_number": 3.47, "oxygen_bond_angstrom": 1.817, "share_of_its_oxygens_on_Si": 0.29, "share_of_its_oxygens_on_Hf": 0.43}, "Pa": {"effective_coordination_number": 5.05, "oxygen_bond_angstrom": 2.149, "share_of_its_oxygens_on_Si": 0.08, "share_of_its_oxygens_on_Hf": 0.65}}, "Si_O_Si_bridges": 45, "oxygens_on_one_Si": 6, "O_O_bonds": 0}, "structure_from_the_learned_potentials": {"cell_angstrom": [10.5, 10.5, 29.0], "elements": "Si O O Si O O Si O O O O O O O O O O O Si Si O Si O O O O Si Si O O Si O O Si Si O Si O Si Si O O O O Si Si O O O O O O O Si Si O O O Si Si Si O O Si O O O Si O O O Si O Hf Hf O Hf O O O Hf O O Hf O O O O O O Hf Hf Hf O O O O Hf O Hf Hf O O Hf Hf O O Hf O Hf Hf O Hf O Hf O Hf O O O O O Hf O O Hf O O O Hf O O O O O O O O O O O Hf O Hf Ga O Pa Ga Pa O Pa Pa O O O Pa O O O O O O O O O O O O Pa O", "tags": "11011001011100100110111101100100010001010000011110010010001101101000101011122212211221222112121122221112122112222112111122112212112121122122111211111111111111111111111111", "positions_angstrom": [[2.921, 9.552, 10.763], [3.509, 6.846, 9.405], [6.627, 9.704, 5.166], [9.701, 1.761, 11.707], [7.719, 6.398, 11.916], [6.718, 4.893, 7.36], [4.509, 2.993, 8.073], [5.889, 2.916, 8.919], [7.6, 8.615, 7.458], [0.566, 1.023, 12.214], [5.203, 6.096, 11.205], [6.988, 10.184, 9.717], [5.556, 5.339, 5.023], [1.045, 4.351, 5.684], [4.047, 9.775, 9.617], [8.348, 3.036, 8.024], [1.243, 9.675, 5.297], [7.277, 4.856, 9.913], [0.902, 5.958, 10.911], [0.204, 8.68, 6.074], [3.425, 8.231, 11.554], [6.971, 0.322, 11.248], [3.02, 0.328, 11.742], [0.65, 7.13, 9.82], [4.457, 6.346, 7.143], [10.412, 6.143, 12.164], [3.703, 6.742, 11.0], [7.862, 9.688, 6.243], [9.864, 2.401, 5.987], [0.578, 4.622, 10.101], [4.021, 10.445, 8.183], [7.293, 3.114, 5.575], [2.915, 6.08, 5.05], [0.781, 3.097, 9.655], [3.371, 5.82, 8.205], [4.822, 3.277, 6.494], [7.117, 3.914, 8.604], [6.012, 1.617, 11.554], [1.555, 5.878, 5.939], [6.758, 6.224, 10.641], [3.652, 4.265, 8.623], [3.831, 10.454, 5.062], [1.917, 5.953, 7.521], [3.85, 1.557, 8.272], [6.113, 4.17, 6.022], [2.043, 1.601, 11.93], [6.901, 7.512, 9.687], [8.699, 3.517, 16.325], [6.459, 9.678, 12.256], [1.891, 1.73, 5.916], [5.171, 9.845, 7.201], [2.031, 2.482, 10.536], [8.015, 0.734, 6.732], [0.844, 2.901, 6.42], [9.031, 6.472, 12.926], [9.223, 9.119, 5.565], [2.683, 10.059, 7.347], [0.941, 3.118, 8.034], [0.291, 8.616, 9.285], [7.675, 8.824, 9.1], [2.395, 0.167, 5.861], [2.44, 5.839, 11.498], [4.81, 4.729, 13.829], [8.362, 2.306, 6.553], [1.426, 9.51, 10.071], [4.749, 7.971, 5.144], [0.517, 7.113, 5.682], [4.431, 6.442, 5.528], [9.219, 8.863, 9.656], [0.293, 8.938, 7.681], [9.985, 2.268, 10.172], [5.069, 9.499, 5.602], [7.525, 0.217, 20.037], [6.56, 1.896, 19.821], [2.332, 2.521, 15.305], [3.638, 9.081, 22.158], [4.755, 7.333, 22.446], [6.12, 0.33, 23.919], [10.478, 2.054, 18.178], [3.636, 5.586, 22.158], [4.753, 0.332, 22.444], [8.266, 5.507, 18.53], [2.869, 9.161, 14.277], [7.419, 9.075, 23.547], [3.638, 2.084, 22.156], [2.04, 7.648, 19.427], [8.888, 5.579, 22.158], [6.164, 2.076, 21.96], [8.563, 0.326, 23.969], [2.901, 5.277, 19.066], [4.211, 3.867, 18.346], [2.17, 9.08, 23.551], [0.602, 9.128, 19.687], [3.314, 3.833, 23.97], [1.149, 9.889, 17.778], [4.781, 7.645, 20.273], [8.563, 3.824, 23.968], [4.752, 3.834, 22.444], [8.568, 7.327, 23.975], [7.415, 2.075, 23.545], [9.701, 3.635, 14.595], [7.433, 7.345, 20.047], [2.663, 2.47, 13.171], [2.167, 2.082, 23.546], [6.367, 9.143, 19.933], [0.871, 3.832, 23.92], [8.889, 9.075, 22.157], [8.116, 7.513, 18.057], [6.056, 7.436, 14.011], [10.007, 7.327, 22.45], [10.003, 3.827, 22.445], [0.918, 9.07, 21.967], [7.418, 5.576, 23.547], [2.176, 0.15, 19.93], [3.542, 0.612, 18.544], [3.319, 7.334, 23.977], [1.027, 1.898, 19.906], [3.794, 9.311, 17.632], [4.666, 2.035, 14.851], [2.778, 2.506, 19.069], [6.166, 9.073, 21.963], [6.126, 7.327, 23.92], [1.043, 5.784, 19.76], [0.036, 3.844, 20.212], [6.121, 3.83, 23.918], [2.167, 5.582, 23.55], [5.468, 5.586, 18.563], [0.914, 2.076, 21.962], [5.18, 3.722, 20.251], [9.158, 3.697, 18.4], [6.165, 5.577, 21.962], [9.398, 9.043, 18.264], [0.916, 5.576, 21.964], [10.221, 0.365, 20.366], [4.604, 6.706, 16.349], [3.313, 0.333, 23.969], [8.887, 2.074, 22.154], [2.929, 3.957, 16.647], [0.876, 7.326, 23.925], [0.872, 0.332, 23.92], [4.943, 0.285, 20.167], [6.803, 5.349, 19.998], [0.331, 5.114, 17.956], [10.003, 0.326, 22.445], [7.258, 8.503, 13.27], [10.42, 9.607, 15.508], [9.736, 0.391, 16.846], [1.563, 5.303, 16.544], [5.171, 2.937, 13.031], [7.81, 3.57, 20.054], [2.108, 9.217, 15.936], [6.194, 5.836, 15.268], [9.472, 2.961, 12.741], [7.814, 0.554, 15.767], [2.786, 1.045, 16.55], [6.622, 2.195, 16.178], [0.996, 4.402, 15.022], [8.489, 0.72, 11.64], [5.19, 1.904, 18.154], [6.431, 8.583, 18.023], [8.759, 5.397, 14.092], [6.978, 3.076, 14.169], [10.231, 7.285, 20.294], [7.802, 2.044, 18.099], [5.73, 3.999, 16.667], [2.006, 7.07, 16.664], [8.966, 8.009, 13.438], [7.696, 6.836, 16.244], [3.97, 7.25, 18.31], [0.373, 1.906, 15.319]]}, "structure_after_r2SCAN": {"cell_angstrom": [10.5, 10.5, 29.0], "elements": "Si O O Si O O Si O O O O O O O O O O O Si Si O Si O O O O Si Si O O Si O O Si Si O Si O Si Si O O O O Si Si O O O O O O O Si Si O O O Si Si Si O O Si O O O Si O O O Si O Hf Hf O Hf O O O Hf O O Hf O O O O O O Hf Hf Hf O O O O Hf O Hf Hf O O Hf Hf O O Hf O Hf Hf O Hf O Hf O Hf O O O O O Hf O O Hf O O O Hf O O O O O O O O O O O Hf O Hf Ga O Pa Ga Pa O Pa Pa O O O Pa O O O O O O O O O O O O Pa O", "tags": "11011001011100100110111101100100010001010000011110010010001101101000101011122212211221222112121122221112122112222112111122112212112121122122111211111111111111111111111111", "positions_angstrom": [[2.902, 9.526, 10.742], [3.457, 6.855, 9.397], [6.627, 9.704, 5.166], [9.6, 1.692, 11.639], [7.645, 6.369, 11.917], [6.718, 4.893, 7.36], [4.509, 2.993, 8.073], [5.89, 2.913, 8.91], [7.6, 8.615, 7.458], [0.462, 0.933, 12.127], [5.158, 6.088, 11.141], [6.916, 10.114, 9.694], [5.556, 5.339, 5.023], [1.045, 4.351, 5.684], [4.035, 9.757, 9.608], [8.348, 3.036, 8.024], [1.243, 9.675, 5.297], [7.277, 4.84, 9.913], [0.831, 5.937, 10.924], [0.204, 8.68, 6.074], [3.406, 8.22, 11.546], [6.896, 0.208, 11.229], [2.983, 0.328, 11.694], [0.578, 7.105, 9.83], [4.457, 6.346, 7.143], [10.34, 6.095, 12.186], [3.656, 6.729, 10.99], [7.862, 9.688, 6.243], [9.864, 2.401, 5.987], [0.512, 4.596, 10.116], [4.021, 10.445, 8.183], [7.293, 3.114, 5.575], [2.915, 6.08, 5.05], [0.707, 3.081, 9.64], [3.371, 5.82, 8.205], [4.822, 3.277, 6.494], [7.117, 3.914, 8.604], [5.903, 1.476, 11.498], [1.555, 5.878, 5.939], [6.72, 6.2, 10.622], [3.652, 4.265, 8.623], [3.831, 10.454, 5.062], [1.917, 5.953, 7.521], [3.85, 1.557, 8.272], [6.113, 4.17, 6.022], [1.926, 1.533, 11.865], [6.903, 7.466, 9.655], [8.389, 3.312, 16.272], [6.434, 9.554, 12.248], [1.891, 1.73, 5.916], [5.171, 9.845, 7.201], [1.952, 2.44, 10.501], [8.015, 0.734, 6.732], [0.844, 2.901, 6.42], [8.94, 6.374, 12.943], [9.223, 9.119, 5.565], [2.683, 10.059, 7.347], [0.941, 3.118, 8.034], [0.263, 8.597, 9.283], [7.658, 8.788, 9.092], [2.395, 0.167, 5.861], [2.38, 5.843, 11.484], [4.747, 4.579, 13.659], [8.362, 2.306, 6.553], [1.411, 9.478, 10.055], [4.749, 7.971, 5.144], [0.517, 7.113, 5.682], [4.431, 6.442, 5.528], [9.197, 8.868, 9.646], [0.293, 8.938, 7.681], [9.907, 2.239, 10.125], [5.069, 9.499, 5.602], [7.192, -0.049, 20.012], [6.246, 1.626, 19.752], [2.097, 2.284, 15.248], [3.28, 8.804, 22.066], [4.397, 7.055, 22.355], [5.762, 0.052, 23.827], [10.214, 1.838, 18.082], [3.278, 5.309, 22.066], [4.395, 0.054, 22.352], [8.004, 5.251, 18.528], [2.709, 9.177, 14.134], [7.061, 8.798, 23.455], [3.28, 1.806, 22.064], [1.715, 7.362, 19.314], [8.53, 5.301, 22.066], [5.806, 1.798, 21.868], [8.205, 0.048, 23.877], [2.595, 5.017, 18.929], [3.942, 3.586, 18.268], [1.812, 8.802, 23.459], [0.306, 8.866, 19.572], [2.956, 3.556, 23.878], [0.865, 9.716, 17.674], [4.442, 7.394, 20.184], [8.205, 3.547, 23.876], [4.394, 3.557, 22.352], [8.21, 7.05, 23.883], [7.057, 1.797, 23.453], [9.472, 3.463, 14.575], [7.117, 7.091, 20.024], [2.491, 2.391, 13.137], [1.809, 1.804, 23.454], [6.033, 8.881, 19.861], [0.513, 3.555, 23.828], [8.531, 8.798, 22.066], [7.87, 7.255, 18.067], [5.945, 7.31, 14.059], [9.649, 7.05, 22.358], [9.645, 3.549, 22.353], [0.56, 8.793, 21.875], [7.06, 5.299, 23.455], [1.876, -0.121, 19.862], [3.227, 0.332, 18.464], [2.961, 7.057, 23.885], [0.727, 1.632, 19.826], [3.487, 9.012, 17.575], [4.433, 1.844, 14.815], [2.477, 2.224, 18.962], [5.808, 8.796, 21.871], [5.768, 7.05, 23.829], [0.735, 5.531, 19.68], [-0.278, 3.576, 20.118], [5.763, 3.553, 23.827], [1.809, 5.305, 23.458], [5.16, 5.328, 18.543], [0.556, 1.798, 21.87], [4.851, 3.421, 20.163], [8.86, 3.434, 18.356], [5.807, 5.3, 21.87], [9.144, 8.786, 18.151], [0.558, 5.298, 21.873], [9.912, 0.099, 20.248], [4.442, 6.425, 16.285], [2.955, 0.056, 23.877], [8.529, 1.797, 22.063], [2.656, 3.702, 16.568], [0.518, 7.049, 23.834], [0.514, 0.054, 23.828], [4.612, 0.018, 20.062], [6.511, 5.089, 19.943], [0.043, 4.883, 17.862], [9.645, 0.049, 22.353], [7.148, 8.374, 13.323], [10.342, 9.478, 15.358], [9.561, 0.162, 16.745], [1.309, 5.072, 16.488], [4.962, 2.696, 13.003], [7.49, 3.296, 19.998], [1.942, 8.965, 15.788], [6.019, 5.628, 15.222], [9.34, 2.866, 12.687], [7.662, 0.348, 15.691], [2.528, 0.755, 16.416], [6.388, 1.95, 16.148], [0.754, 4.238, 14.934], [8.411, 0.635, 11.581], [4.896, 1.626, 18.04], [6.154, 8.286, 17.971], [8.601, 5.254, 14.052], [6.731, 2.834, 14.13], [9.896, 7.019, 20.174], [7.523, 1.771, 18.036], [5.502, 3.754, 16.637], [1.832, 6.823, 16.556], [8.864, 7.894, 13.5], [7.504, 6.574, 16.248], [3.675, 6.955, 18.243], [0.117, 1.749, 15.278]]}, "run_times": ["melt and quench of 2 cells with the learned potential PET-MAD, 64 runs (170 atoms): 2,707 to 6,638 s each on 4 vCPUs (AMD EPYC, Intel Xeon).", "r²SCAN relaxation, 128 runs (170 atoms): 291 to 1,567 s each on 16 vCPUs (AMD EPYC, Intel Xeon).", "HSE06 single point, 4 runs (170 atoms): 476 to 1,054 s each on 16 vCPUs (AMD EPYC, Intel Xeon)."]}